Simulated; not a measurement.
{"formula": "Ti2VCoIr2Al2", "space_group": "P-4m2", "property": "magnetic ground state among collinear orders", "method": {"name": "r²SCAN", "program": "dft", "known_error": "On metals of V to Ni other than oxides and halides in our tests, it told rightly whether a magnet has a net moment or is an antiferromagnet in 82 of 96, made strong magnets' net moments 14% too large on average, and gave moments to 13 of 22 that have no magnetic order. Its competing phases and elements may have used any of our builds. Put on one zero, their energies agreed within 0.13 meV per atom in nine of ten, but about one magnetic run in fifty ended in another state."}, "notes": ["The moments are spins alone, and a site's is that within a sphere whose radius is about 0.4 of its atom's shortest bond.", "A label such as Ir1 counts that element's sites, in the structure's order.", "The values with spin–orbit coupling rest on a further run, with no atom moved and the spins started along c. All the others leave it out.", "The polarisation is averaged over about 0.1 eV.", "r²SCAN can give a metal moments that are too large, or that the real one lacks, and can choose the wrong order."], "caution": "Some of these results are doubtful; see the notes after them.", "values": {"magnetic_order": "ferromagnetic", "kind_of_order_is_decided_in_this_method": true, "net_moment_μB_per_formula_unit": 4.0, "magnetisation_T": 0.42, "site_moments_μB": {"V": 2.11, "Co": 1.47, "Ir1": 0.05, "Ir2": 0.15}, "spin_polarisation_at_fermi_level_percent": 100, "whole_band_gap_of_the_insulating_spin_eV": 0.45, "with_spin_orbit": {"sizes_of_spin_moments_μB": {"V": 2.1, "Co": 1.47}, "net_spin_moment_μB_per_formula_unit": 4.01}, "without_it_on_the_same_k_points": {"sizes_of_spin_moments_μB": {"V": 2.11, "Co": 1.47}, "net_spin_moment_μB_per_formula_unit": 4.0}, "list_of_orders": [{"order": "parallel spins", "energy_meV_per_magnetic_atom": 0}, {"order": "spins opposed in 1/4 of the V–V pairs at 4.29 Å, 1/4 of the Co–Co pairs at 4.29 Å and 1/4 of the Co–V pairs at 4.30 Å", "energy_meV_per_magnetic_atom": 27}, {"order": "spins opposed in none of the V–V pairs at 4.29 Å, all of the Co–Co pairs at 4.29 Å and half of the Co–V pairs at 4.30 Å", "energy_meV_per_magnetic_atom": 35}, {"order": "spins opposed in all of the V–V pairs at 4.29 Å, all of the Co–Co pairs at 4.29 Å and half of the Co–V pairs at 4.30 Å", "energy_meV_per_magnetic_atom": 51}, {"order": "Co opposed to V (spins opposed in none of the V–V pairs at 4.29 Å, none of the Co–Co pairs at 4.29 Å and all of the Co–V pairs at 4.30 Å)", "energy_meV_per_magnetic_atom": 61}]}, "structure": {"cell": {"a": 4.292, "c": 6.086}, "sites": [["Ti", "2g", 0, 0.5, 0.2542], ["V", "1a", 0, 0, 0], ["Co", "1c", 0.5, 0.5, 0.5], ["Ir", "1b", 0.5, 0.5, 0], ["Ir", "1d", 0, 0, 0.5], ["Al", "2g", 0, 0.5, 0.7407]], "relaxed_in": "r²SCAN", "starting_structure": "a calculated one from the Open Quantum Materials Database"}, "ground_state": {"method": "r²SCAN", "program": "dft", "energy_above_hull_meV_per_atom": 0}, "notes_on_the_results": {"notes": ["By their coarse meshes of k-points, the list's energies can be several meV off.", "This is the lowest state found from 11 collinear starts. The list's distances and energies, per V or Co atom, are from rougher runs with fewer k-points, on the structure relaxed from parallel spins. With the two compared states relaxed and with the full k-points, the best other state of short period (spins opposed in none of the V–V pairs at 4.29 Å, none of Co–Co at 4.29 Å and half of Co–V at 4.30 Å) lies 36 meV per V or Co atom higher. An order that turns over less often, as with two layers up and two down, or unevenly, as with one spin in four, lies closer to parallel spins, at +28 meV per V or Co atom with the full k-points, but isn't counted as the best other state. The list leaves out further states, from +36 up.", "It is a half-metal, with its gap in the minority spin."]}}